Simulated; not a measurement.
{"formula": "ZnN2H4Te", "space_group": "P2_1", "property": "dielectric response", "method": {"name": "r²SCAN perturbation theory for the field, and r²SCAN+rVV10 finite displacements for the vibrations, at 0 K", "program": "dft"}, "notes": ["Harmonic stretches of bonds to H lie several per cent above the real ones.", "Any group that turns in the real crystal, and would add to the static permittivity, is held here in one orientation.", "The indices and the reflectance, at normal incidence, hold well below the gap and above the vibrations, and the polarisability is by Clausius and Mossotti's relation. A single permittivity is a mean over directions, and the single index and the reflectance follow from the mean electronic permittivity. The principal indices are listed lowest first, and the birefringence is their spread.", "Tensors have x along a and y in the plane of a and b, and a Born tensor is that of the atom at its site's listed position, with a row for each direction of the field. An element's sites are numbered in the structure's order.", "The listed frequencies are harmonic, at Γ and transverse, with each degenerate set given once. Stability away from Γ wasn't calculated.", "The static permittivity is for a cell that keeps its shape, so it leaves out any part from a piezoelectric strain.", "The values leave out spin–orbit coupling.", "The remaining notes are on the crystal's structure and ground state.", "The gap in r²SCAN+rVV10 is typically 20 to 30% too narrow, by our tests."], "caution": "Some of these results are doubtful; see the notes after them.", "structure": {"cell": {"a": 4.188, "b": 6.849, "c": 7.224, "beta": 99.5}, "sites": [["Zn", "2a", 0.2317, 0, 0.4484], ["N", "2a", 0.165, 0.8788, 0.1809], ["N", "2a", 0.3928, 0.9531, 0.0681], ["H", "2a", 0.0718, 0.3983, 0.8819], ["H", "2a", 0.203, 0.7319, 0.1967], ["H", "2a", 0.2943, 0.9363, 0.9297], ["H", "2a", 0.4053, 0.1002, 0.0921], ["Te", "2a", 0.2148, 0.3742, 0.3699]], "relaxed_in": "r²SCAN+rVV10", "starting_structure": "a measured one from the Crystallography Open Database"}, "values": {"static_permittivity": 6.07, "electronic_permittivity": 4.56, "ionic_permittivity": 1.51, "refractive_index": 2.14, "principal_refractive_indices": [1.919, 2.192, 2.278], "birefringence": 0.359, "reflectance_below_the_gap": 0.131, "electronic_polarisability_Å3_per_formula_unit": 13.2, "static_permittivity_tensor": [[6.92, 0, -0.08], [0, 6.67, 0], [-0.08, 0, 4.62]], "electronic_permittivity_tensor": [[5.19, 0, -0.03], [0, 4.8, 0], [-0.03, 0, 3.68]], "born_charges_e": [{"site": "Zn", "mean": 1.81, "tensor": [[2.13, 0, 0], [0.01, 2.17, -0.49], [-0.01, -0.17, 1.12]]}, {"site": "N1", "mean": -0.87, "tensor": [[-0.78, 0.01, -0.22], [0.08, -0.96, -0.23], [-0.01, -0.18, -0.88]]}, {"site": "N2", "mean": -0.66, "tensor": [[-0.65, 0.21, 0.05], [0.08, -0.46, -0.08], [-0.31, -0.25, -0.87]]}, {"site": "H1", "mean": 0.38, "tensor": [[0.57, 0.17, 0.05], [0.07, 0.2, -0.11], [0.16, -0.1, 0.37]]}, {"site": "H2", "mean": 0.38, "tensor": [[0.13, 0.03, 0.03], [0, 0.66, -0.37], [0.07, -0.2, 0.36]]}, {"site": "H3", "mean": 0.31, "tensor": [[0.41, -0.03, 0.19], [-0.07, 0.08, 0.09], [0.12, 0.17, 0.44]]}, {"site": "H4", "mean": 0.32, "tensor": [[0.3, -0.06, -0.06], [-0.01, 0.29, 0.25], [0.03, 0.14, 0.37]]}, {"site": "Te", "mean": -1.67, "tensor": [[-2.1, 0.01, -0.03], [-0.01, -1.99, 0.07], [-0.05, -0.05, -0.91]]}], "infrared_active_frequencies_cm-1": [42, 57, 83, 96, 102, 108, 111, 129, 154, 177, 180, 183, 188, 235, 244, 244, 249, 364, 367, 409, 421, 673, 679, 932, 939, 1110, 1122, 1153, 1154, 1317, 1317, 1373, 1382, 1649, 1657, 1661, 1662, 3266, 3267, 3346, 3347, 3386, 3388, 3430, 3431], "permittivity_that_each_adds": [0.0, 0.02, 0.0, 0.02, 0.0, 0.01, 0.03, 0.07, 0.05, 0.01, 0.46, 0.35, 0.05, 0.02, 0.06, 0.02, 0.01, 0.08, 0.07, 0.0, 0.03, 0.03, 0.03, 0.02, 0.0, 0.01, 0.0, 0.0, 0.03, 0.0, 0.0, 0.0, 0.0, 0.0, 0.0, 0.0, 0.0, 0.0, 0.01, 0.0, 0.0, 0.01, 0.0, 0.0, 0.0], "other_optical_frequencies_cm-1": [], "highest_polar_longitudinal_frequency_cm-1": 3435}, "ground_state": {"method": "r²SCAN+rVV10", "program": "dft", "energy_above_hull_meV_per_atom": 134, "magnetic_order": "none"}, "notes_on_the_results": {"notes": ["Light that passes straight through the layers has indices of 2.192 and 2.278, which differ by 0.086.", "For a field straight across the layers the static permittivity is 4.62. Of the 1.51 that the ions add to the mean permittivity, 0.46 comes from the vibration at 180 cm⁻¹ (kinetic energy 63% Zn and 35% Te) and 0.35 from that at 183 cm⁻¹ (56% Zn and 34% Te). The polar vibrations' mean frequency, weighted by what each adds and taken over inverse squares, is 195 cm⁻¹. That leaves out those under 111 cm⁻¹, which together add only 0.05.", "The lowest optical vibration's kinetic energy is 53% Te, 30% Zn and 14% N, and the highest one's 92% H.", "The stiffness against its softest strain is too small, or too uncertain, to tell whether the structure is mechanically stable."], "on_the_method": {"known_error": "In our tests against measurements, in r²SCAN, electronic permittivities of main-group and closed-shell compounds were typically 4% too high (65 crystals), and static ones under 20 were 4% off (85, mostly measured at room temperature), but no tested crystal was molecular or hydrogen-bonded."}}, "run_times": {"this_property": ["r²SCAN+rVV10 finite-difference Γ-point phonons with their ground state (16 atoms, 72 k-points): 2.1 min on 16 vCPUs (AMD EPYC).", "r²SCAN DFPT permittivity and Born charges with their ground state (16 atoms, 72 k-points, further k-points of its own for the field's response): 41 s on 16 vCPUs (Intel Xeon).", "Together these used 45 vCPU-minutes."]}}